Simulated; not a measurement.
{"formula": "MgO", "crystal": "MgO", "space_group": "Fm-3m", "property": "how much a point defect lowers the lattice thermal conductivity", "of": {"defect": "Ni between the atoms", "charge": 0, "unpaired_electrons": 0, "masses_amu": {"Ni": 58.7}, "1e20_per_cm3_as_percent_of_the_atoms": 0.092}, "series": ["Defects between the atoms in MgO, at a charge of 0, as scatterers of heat", "Ni between the atoms in MgO, at each charge, as a scatterer of heat", "Ni between the atoms in different crystals, at a charge of 0, as a scatterer of heat"], "method": {"programs": "VASP 6.6.1 for the forces, phono3py 4.13 for three-phonon scattering and the Boltzmann equation, FourPhonon 1.3 for four-phonon scattering, and our own scripts for the sum over the three lowest branches, isotope scattering (by Tamura's formula), relaxations, force constants and T-matrix", "steps": ["The defect's spin and starting structure were taken from a separate search of ours in VASP, among several structures. By that search's energies in r²SCAN, set against HSE06's band edges, this is its stable charge for Fermi levels from 4.04 to 6.54 eV above the valence-band top, in a gap of 6.54 eV.", "It was relaxed in r²SCAN in supercells of 64 and 216 sites, and from r²SCAN's structure in HSE06 and in PBEsol in 64, each at that method's own lattice constants. Since one k-point can distort a defect in the small supercell, r²SCAN relaxed it there with 4 symmetric ones, and the force that one alone then leaves was taken out of the other two methods' relaxations. Its distances and stretching constants are given for the large supercell in r²SCAN, and for the small one in the other two.", "In each of those, force constants were calculated for the guest and its first neighbours, and for any far-moved or spin-bearing atoms and their neighbours, by moves of ±0.02 Å, with symmetry used for equivalent atoms. In r²SCAN's small supercell that was done for the nearest 17 atoms, out to about the second neighbours, and every method takes the outer ones' part from there. HSE06 and PBEsol take the change from the small supercell to the large one from r²SCAN. Further out, to about 8 Å, the change in the force constants comes from the defect's strain and the pure crystal's third-order constants.", "Each phonon's rate of scattering is the T-matrix's, which holds to all orders for one defect in an endless crystal (after Mingo and others, 2010). It's averaged over the defect's orientations, multiplied by the concentration, and added to the phonon's other rates. A rate that is given for a frequency is a weighted mean over the phonons within about 12% of it, each scaled to it as the fourth power (or within about 20% and as the square, for the pure crystal's). So near a sharp resonance it can be far from the rate at that very frequency. Mass and bonds interfere, so their separate parts don't add up to the whole. A resonance here is a frequency at which one scattering channel's phase shift rises through an odd multiple of π/2, where that channel scatters as strongly as it can. It may be sharp or very broad, and is counted only if the shift goes on by at least 0.1π before it falls back. The shifts are found with the crystal's spectrum smoothed over about 0.2% of its highest frequency, so a resonance that needs a sharper feature of that spectrum, such as a flat band's edge, isn't counted. In 200 tests on coarser grids of frequencies and wavevectors, 96% gave the same result within 3%. In the others the lowest resonance moved by up to 60%, or was found on only one grid.", "The pure crystal was relaxed in each method, at 0 K and with no thermal expansion. HSE06's was relaxed in r²SCAN with the hybrid's change in the forces and stress added, as found in a supercell of 64 atoms.", "Its harmonic force constants come from moving each atom by ±0.02 Å, in r²SCAN in a supercell of 216 atoms. HSE06's and PBEsol's are those, plus the method's own difference from r²SCAN in 64 atoms. Each supercell has one k-point, away from Γ, and a cutoff of 420 eV. The dipoles' long-range part has VASP's Born charges in PBEsol, and the electronic permittivity in r²SCAN from our DFT code. It's multiplied by 1.01 in HSE06 and 0.92 in PBEsol, as fitted to their distant force constants.", "Its third- and fourth-order constants were fitted to the forces in small, randomly shaken supercells, in r²SCAN and in PBEsol. HSE06 has no fit of its own. It takes r²SCAN's, with the third order multiplied by 0.98, the ratio of the two methods' cubic forces in one shaken supercell.", "The conductivity is the lattice's alone, with three-phonon, four-phonon and natural isotope scattering, and is a mean over directions unless one is named. Relaxation times were summed over a mesh of 29,791 wavevectors, except in the three lowest branches, which our own script summed over 6,000 distinct ones that crowd towards Γ. There the three- and four-phonon rates are interpolated, with the three-phonon ones near Γ calculated on meshes two and four times as fine. For longer waves than were calculated, both are taken to fall as the square of the frequency. What the full solution of the Boltzmann equation adds to the relaxation times' result was taken from a mesh of 9,261 wavevectors, and the tunnelling between branches was added."], "known_error": "This method missed our pass mark against measurements at 300 K. For 11 impurities that give few free carriers, r²SCAN's added thermal resistivity is typically off by a factor of 1.6, either way, where the mark was 1.5. The worst three are off by 2.5 to 3, and the conductivity itself typically by 22%. Of 21 pairs of their samples that differ clearly, 15 are in the right order. A twelfth impurity gave no result. No oxide or interstitial is in that check. The change in the force constants is cut off beyond the nearest atoms, in every method alike. Against r²SCAN's own forces for a frozen sound wave, on ten dopants, that put the bonds' part of the scattering off by about 10% in the middle of the acoustic band, and by a typical factor of 1.5 (2.7 at worst) at the lowest frequencies tested, either way. Against published calculations of 12 defects, r²SCAN's added resistivity is within 40% for nine. For three shallow dopants it's about two to four times smaller than theirs, which we haven't explained."}, "results": {"r²SCAN": {"mean_conductivity_at_300_K_W_per_m_K": {"pure": 50.4, "1e17 per cm³": 50.3, "1e18 per cm³": 49.8, "1e19 per cm³": 45.9, "1e20 per cm³": 28.6, "1e21 per cm³": 8.5}, "defects_per_cm3_that_lower_it_by": {"a tenth": 1.2e+19, "half": 1.4e+20}, "with_1e20_defects_per_cm3": {"fall_at_300_K_percent": 43, "added_thermal_resistivity_at_300_K_m_K_per_kW": 15, "conductivity_at_300_K_with_part_of_the_scattering_W_per_m_K": {"the change of the bonds alone, as if the guest had no mass": 28.8}, "other_conductivities_W_per_m_K": {"at 200 K": {"pure": 81.8, "with_defects": 34.7}, "at 400 K": {"pure": 36.0, "with_defects": 23.6}, "at 600 K": {"pure": 22.3, "with_defects": 16.9}, "with boundaries that limit free paths to 20 nm, at 300 K": {"pure": 19.7, "with_defects": 14.4}, "with boundaries that limit free paths to 100 nm, at 300 K": {"pure": 32.9, "with_defects": 20.6}, "with boundaries that limit free paths to 1000 nm, at 300 K": {"pure": 44.2, "with_defects": 25.1}}, "below_which_half_of_the_heat_is_carried_by_relaxation_times_at_300_K": {"frequency_THz": {"pure": 6.9}, "free_path_nm": {"pure": 33}}, "mean_scattering_rates_of_phonons_at_300_K_per_ns": {"2 THz": {"by_the_defects": 61, "by_their_bonds_alone": 79, "in_the_pure_crystal": 55}, "3 THz": {"by_the_defects": 250, "by_their_bonds_alone": 290, "in_the_pure_crystal": 140}, "4 THz": {"by_the_defects": 360, "by_their_bonds_alone": 210, "in_the_pure_crystal": 300}, "6 THz": {"by_the_defects": 240, "by_their_bonds_alone": 200, "in_the_pure_crystal": 330}, "8 THz": {"by_the_defects": 220, "by_their_bonds_alone": 220, "in_the_pure_crystal": 370}, "12 THz": {"by_the_defects": 270, "by_their_bonds_alone": 270, "in_the_pure_crystal": 540}}}, "lowest_resonance": {"frequency_THz": 1.6}, "the_guest's_neighbours": [{"to": "2 O", "distance_Å": 1.8, "stretching_constant_eV_per_Å2": 17.0}, {"to": "2 Mg", "distance_Å": 2.05, "stretching_constant_eV_per_Å2": 13.8}], "principal_stiffnesses_against_moving_that_atom_alone_eV_per_Å2": {"Ni": [5.9, 27.6, 30.5]}}, "HSE06": {"no_result": "Set in the endless crystal, the defect's force constants in HSE06 leave one distortion unstable, though the supercell showed no clear instability. So it lies too near an instability for harmonic scattering rates."}, "PBEsol": {"mean_conductivity_at_300_K_W_per_m_K": {"pure": 50.5, "1e17 per cm³": 50.5, "1e18 per cm³": 50.0, "1e19 per cm³": 46.2, "1e20 per cm³": 28.7, "1e21 per cm³": 8.13}, "defects_per_cm3_that_lower_it_by": {"a tenth": 1.2e+19, "half": 1.4e+20}, "with_1e20_defects_per_cm3": {"fall_at_300_K_percent": 43, "added_thermal_resistivity_at_300_K_m_K_per_kW": 15, "conductivity_at_300_K_with_part_of_the_scattering_W_per_m_K": {"the change of the bonds alone, as if the guest had no mass": 28.3}, "other_conductivities_W_per_m_K": {"at 200 K": {"pure": 81.1, "with_defects": 34.4}, "at 400 K": {"pure": 36.2, "with_defects": 23.8}, "at 600 K": {"pure": 22.3, "with_defects": 16.9}, "with boundaries that limit free paths to 20 nm, at 300 K": {"pure": 20.0, "with_defects": 14.6}, "with boundaries that limit free paths to 100 nm, at 300 K": {"pure": 33.5, "with_defects": 20.9}, "with boundaries that limit free paths to 1000 nm, at 300 K": {"pure": 44.8, "with_defects": 25.5}}, "below_which_half_of_the_heat_is_carried_by_relaxation_times_at_300_K": {"frequency_THz": {"pure": 6.9}, "free_path_nm": {"pure": 30}}, "mean_scattering_rates_of_phonons_at_300_K_per_ns": {"2 THz": {"by_the_defects": 49, "by_their_bonds_alone": 520, "in_the_pure_crystal": 55}, "3 THz": {"by_the_defects": 250, "by_their_bonds_alone": 220, "in_the_pure_crystal": 150}, "4 THz": {"by_the_defects": 350, "by_their_bonds_alone": 200, "in_the_pure_crystal": 290}, "6 THz": {"by_the_defects": 210, "by_their_bonds_alone": 190, "in_the_pure_crystal": 310}, "8 THz": {"by_the_defects": 200, "by_their_bonds_alone": 200, "in_the_pure_crystal": 350}, "12 THz": {"by_the_defects": 270, "by_their_bonds_alone": 270, "in_the_pure_crystal": 550}}}, "lowest_resonance": {"frequency_THz": 1.3}, "the_guest's_neighbours": [{"to": "2 O", "distance_Å": 1.79, "stretching_constant_eV_per_Å2": 17.5}, {"to": "2 Mg", "distance_Å": 2.05, "stretching_constant_eV_per_Å2": 13.9}, {"to": "1 Mg", "distance_Å": 2.42, "stretching_constant_eV_per_Å2": 4.4}], "principal_stiffnesses_against_moving_that_atom_alone_eV_per_Å2": {"Ni": [5.5, 26.4, 29.4]}}}, "agreement": "At 300 K, 1e20 of these defects per cm³ lower the mean conductivity by 43% in r²SCAN and 43% in PBEsol. So the methods agree closely on the added resistivity, whose largest value is 1.00 times the smallest. The lowest resonance is at 1.6 THz in r²SCAN and 1.3 THz in PBEsol.", "structure": {"host": {"cell_in_Å": {"r²SCAN": {"a": 4.193}, "HSE06": {"a": 4.197}, "PBEsol": {"a": 4.208}}, "sites_in_r²SCAN": [["Mg", "4a", 0.0, 0.0, 0.0], ["O", "4b", 0.5, 0.5, 0.5]], "starting_structure": "a measured one from the Crystallography Open Database"}, "the_guest's_place_in_r²SCAN_as_fractions_of_the_cell": [0.25, 0.25, 0.961], "nearby_atoms_in_r²SCAN_in_Å_from_the_guest_with_x_along_a_and_y_in_the_plane_of_a_and_b": [["Ni", 0.0, 0.0, 0.0], ["O", -1.27, 1.27, 0.14], ["O", 1.27, -1.27, 0.14], ["Mg", -1.43, -1.43, 0.27], ["Mg", 1.43, 1.43, 0.27], ["Mg", -1.07, 1.07, -1.94], ["Mg", 1.07, -1.07, -1.94], ["O", -1.13, -1.13, -1.97], ["O", 1.13, 1.13, -1.97], ["Mg", 1.04, -1.04, 2.2], ["Mg", -1.04, 1.04, 2.2], ["O", 1.14, 1.14, 2.3], ["O", -1.14, -1.14, 2.3]]}, "notes": {"on all the methods": ["These values are for this defect alone, spread at random, with no clusters or precipitates. The higher concentrations may be far more than the crystal can dissolve.", "Spin–orbit coupling is left out.", "In r²SCAN, the added resistivity at 1e20 per cm³ changes by 0.44% without the finest mesh of wavevectors, by relaxation times, and by 1.1% if the second neighbours' own force constants come from the strain alone.", "The pure crystal's own force constants and scattering rates were calculated once beforehand, in 138 core-hours, which the runs below leave out."], "on r²SCAN": ["The guest is held so loosely that it would move by 0.16 Å (root mean square) along its softest direction at 300 K, against 0.06 Å in the pure crystal. Harmonic force constants describe that poorly, so these values are rough."], "on PBEsol": ["The guest is held so loosely that it would move by 0.21 Å (root mean square) along its softest direction at 300 K, against 0.06 Å in the pure crystal. Harmonic force constants describe that poorly, so these values are rough."]}, "run_times": ["r²SCAN relaxation in VASP, 3 runs (65 to 217 atoms): 633 to 2,656 s each on 32 vCPUs (AMD EPYC, Intel Xeon).", "r²SCAN relaxation in VASP (65 atoms): 213 s on 16 vCPUs (Intel Xeon).", "r²SCAN force constants in VASP (65 atoms): 1,399 s on 16 vCPUs (AMD EPYC).", "the change in the force constants, and the supercell's stability, 4 runs: 1 to 2 s each on 4 vCPUs (AMD EPYC, Intel Xeon).", "r²SCAN force constants in VASP, 4 runs (217 atoms): 1,370 to 2,776 s each on 32 vCPUs (AMD EPYC, Intel Xeon).", "the T-matrix, and the Boltzmann equation in phono3py, 2 runs: 326 to 469 s each on 16 vCPUs (AMD EPYC, Intel Xeon).", "the scattering's phase shifts, for any resonances, 2 runs: 67 s each on 16 vCPUs (Intel Xeon).", "HSE06 relaxation in VASP (65 atoms): 319 s on 16 vCPUs (AMD EPYC).", "HSE06 force constants in VASP (65 atoms): 2,798 s on 16 vCPUs (AMD EPYC).", "the T-matrix, and the Boltzmann equation in phono3py, with no result: 22 s on 16 vCPUs (Intel Xeon).", "PBEsol relaxation in VASP (65 atoms): 75 s on 16 vCPUs (AMD EPYC).", "PBEsol force constants in VASP (65 atoms): 727 s on 16 vCPUs (AMD EPYC)."]}